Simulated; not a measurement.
{"formula": "Sc3Ni2Zn3", "space_group": "P-62m", "property": "surface energy and work function", "of": {"face": "(1 1 -2 0)", "terminations": ["Zn, with 2 Sc at 0.16 Å beneath it as cut", "2 Zn, with 2 Ni at 0.78 Å beneath it as cut"]}, "method": {"name": "r²SCAN on a slab", "program": "dft", "known_error": "In our r²SCAN tests, work functions were 0.2 eV too low on average and up to 0.7 (37 faces of 16 crystals), and five elements' mean surface energies within 21% of measurement; compounds' are untested."}, "notes": ["The slab has no spin, so any moment that Ni would take up at the face is left out.", "The surface stress is rough: in our test on one face of a metal, it went from 0.8 to 1.9 N/m with the mesh and the thickness.", "The cut breaks 25.6 Sc–Zn (2.91 to 2.95 Å), 10.2 Ni–Zn (2.66 Å), 10.2 Sc–Ni (2.63 Å) and 10.2 Sc–Sc (3.51 Å) bonds per nm², for the two new faces together.", "The slab's two sides differ, so its energy and stress are their means, and any pair of numbers is in the order of the terminations.", "The slab is bare and stoichiometric. A learned potential (PET-OMat) chose its cut and starting positions, from which r²SCAN relaxed it, with its middle held. A reconstruction may have been missed, and no other thickness was tried."], "structure": {"cell": {"a": 6.737, "c": 3.35}, "sites": [["Sc", "3f", 0.4157, 0, 0], ["Ni", "2d", "1/3", "2/3", 0.5], ["Zn", "3g", 0.7686, 0, 0.5]], "relaxed_in": "r²SCAN", "starting_structure": "a calculated one from the Alexandria database", "slab": {"atoms": 32, "thickness_A": 13.5, "surface_cell": {"a": 3.35, "b": 11.67, "gamma": 90.0}}}, "values": {"mean_surface_energy_J_per_m2": 1.6, "work_function_eV": [3.29, 4.07], "mean_tensile_surface_stress_averaged_over_directions_N_per_m": 1.0, "outer_atoms_move_out_from_slab_middle_A": [{"Zn": -0.32}, {"Zn": -0.15}]}, "ground_state": {"method": "r²SCAN", "program": "dft", "energy_above_hull_meV_per_atom": 45, "magnetic_order": "none"}, "notes_on_the_results": {"notes": ["Another cut of this face gives 1.6 J/m², as the mean of its two sides."]}, "run_times": {"this_property": ["The learned potential PET-OMat, first guess at the structure, which DFT may not use (8 atoms): 8 s on 4 vCPUs (Intel Xeon).", "The learned potential PET-OMat, screening and relaxations of candidate slabs, 3 runs (at most 112 atoms): from 72 s (1 face) to 4.1 min (9 faces) on 16 vCPUs (AMD EPYC), summing to 6.7 min.", "r²SCAN relaxation in a fixed cell, 5 runs (cell with vacuum): from 46 s (40 atoms, 25 k-points, 5 steps) to 1.9 min (48 atoms, 33 k-points, 4 steps) on 16 vCPUs, summing to 6.5 min.", "r²SCAN relaxation in a fixed cell (24 atoms, 66 k-points, cell with vacuum, 4 steps): 5 s on one H100 GPU.", "r²SCAN single point, 7 runs: from 48 s (40 atoms, 64 k-points, cell with vacuum) to 2.7 min (48 atoms, 85 k-points, cell with vacuum) on 16 vCPUs, summing to 9.7 min.", "r²SCAN single point, 3 runs (8 atoms): from 62 s (1,700 k-points) to 2.3 min (1,836 k-points) on 4 vCPUs (Intel Xeon), summing to 5.2 min.", "Together these used 6.5 vCPU-hours and 5 s of an H100.", "These runs were for 6 cuts of its faces together."]}}